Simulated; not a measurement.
{"formula": "RbBa2BiO5", "space_group": "Immm", "property": "effective masses", "method": {"name": "r²SCAN without spin–orbit coupling or phonons, as the bare bands' conductivity masses, averaged over each edge's carriers at 300 K", "program": "The DFT code and BoltzTraP2 26.3.1", "known_error": "We have no test on bands as narrow as its holes', whose masses depend strongly on the functional, and whose real carriers often hop as small polarons, while in our tests the electrons' masses of 12 semiconductors were 8% off HSE06's."}, "notes": ["A carrier's mass is the harmonic mean over directions.", "The distance to the next band is the least at one k-point, among the states within 0.1 eV of the edge.", "Spin–orbit coupling on its heavy atoms can change the masses markedly.", "Coordinates of k are in the reciprocal axes of the conventional cell.", "The remaining notes are on the crystal's structure and ground state.", "The gap in r²SCAN is typically 20 to 30% too narrow, by our tests."], "structure": {"cell": {"a": 4.304, "b": 6.557, "c": 12.162}, "sites": [["Rb", "2a", 0, 0, 0], ["Ba", "4j", 0.5, 0, 0.2757], ["Bi", "2c", 0.5, 0.5, 0], ["O", "2d", 0.5, 0, 0.5], ["O", "8l", 0, 0.2171, 0.3715]], "relaxed_in": "r²SCAN", "starting_structure": "a calculated one from the Alexandria database"}, "values": {"electron_mass_mₑ": 0.87, "electron_masses_by_direction_mₑ": {"along a": 0.61, "along c": 0.71, "along b": 2.3}, "electron_density_of_states_mass_mₑ": 0.91, "effective_density_of_conduction_states_at_300_K_per_cm3": 2.2e+19, "conduction_bottom_at": "Γ", "distance_to_the_next_conduction_band_eV": 2.63, "hole_mass_mₑ": 3.8, "hole_masses_by_direction_mₑ": {"along b": 2.9, "along c": 3.7, "along a": 5.9}, "hole_density_of_states_mass_mₑ": 6.0, "effective_density_of_valence_states_at_300_K_per_cm3": 3.7e+20, "valence_top_at": "zone-boundary point k = (0.5, 0, 0.5)", "distance_to_the_next_valence_band_eV": 0.04}, "ground_state": {"method": "r²SCAN", "program": "dft", "energy_above_hull_meV_per_atom": 0, "magnetic_order": "none"}, "run_times": {"this_property": ["r²SCAN single point with band energies (9 atoms, 48 k-points, bands at 65 k-points): 12 s on 4 vCPUs (Intel Xeon).", "r²SCAN single point with band energies, 4 runs (9 atoms, 48 k-points): from 8 s (bands at 199 k-points) to 11 s (bands at 320 k-points) on 16 vCPUs (AMD EPYC), summing to 39 s.", "BoltzTraP2, band interpolation and Boltzmann transport (9 atoms, 5 bands, 513 irreducible k-points): 6 s on 4 vCPUs (Intel Xeon).", "Together these used 12 vCPU-minutes."]}}